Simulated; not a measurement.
{"formula": "Fe2OF3", "space_group": "Cmcm", "property": "relaxed structure and formation energy", "method": {"name": "r²SCAN+U (U = 2.5 eV on Fe)", "program": "dft", "known_error": "On oxides and halides with a U in our tests, it missed measured formation enthalpies by 0.03 eV per atom and volumes by 1% on average. Its competing phases and elements may have used any of our builds. Put on one zero, their energies agreed within 0.13 meV per atom in nine of ten, but about one magnetic run in fifty ended in another state."}, "notes": ["A learned potential took the relaxation's first steps, and DFT finished it. No distortion of lower symmetry was looked for, except any that an order of spins or orbitals brings, so the crystal may be unstable against one.", "The hull is built from a list of measured and predicted phases of these elements, in the same method. Most of those were relaxed by a learned potential and then loosely by DFT, which in a few left the potential's cell as it was.", "The energies of the metals with a U, and of O₂, F₂ and Cl₂, each have a shift that is fitted to measured formation enthalpies.", "In our tests on fluorides of Cr and Co, the method favoured the metal's higher valence by about 0.2 eV per metal atom, which bears on the energy above the hull.", "A label such as Fe1 counts that element's sites, in the structure's order.", "The formation energy is relative to Fe's fitted energy, O₂'s fitted energy and F₂'s fitted energy.", "In our tests on five chlorides and bromides, the gap in r²SCAN with a U was up to 1.5 eV too narrow. We have tested no fluoride, whose gap may be several eV too narrow.", "r²SCAN+U can choose the wrong magnetic order, or give one to a crystal that really has none."], "caution": "Some of these results are doubtful; see the notes after them.", "structure": {"cell": {"a": 6.867, "b": 6.581, "c": 6.146}, "sites": [["Fe", "4a", 0, 0, 0], ["Fe", "4c", 0, 0.4639, 0.25], ["O", "4c", 0, 0.174, 0.25], ["F", "4c", 0, 0.7845, 0.25], ["F", "8e", 0.2913, 0, 0]], "relaxed_in": "r²SCAN+U (U = 2.5 eV on Fe)", "before_relaxation": {"source": "a calculated one from the Materials Project", "space_group": "Cmcm", "cell": {"a": 7.011, "b": 6.798, "c": 6.17}, "sites": [["Fe", "4a", 0, 0, 0], ["Fe", "4c", 0, 0.4694, 0.25], ["O", "4c", 0, 0.1681, 0.25], ["F", "4c", 0, 0.7901, 0.25], ["F", "8e", 0.2951, 0, 0]]}}, "values": {"formation_energy_eV_per_atom": -2.282, "energy_above_hull_meV_per_atom": 46, "band_gap_eV": 0.65, "gap_is_direct": false, "least_direct_gap_eV": 2.04, "density_g_per_cm3": 4.42, "volume_Å3_per_atom": 11.57, "magnetic_order": "ferrimagnetic", "kind_of_order_is_decided_in_this_method": true, "net_moment_μB_per_formula_unit": 1.0, "dimensions_of_bonding": 3, "is_polar": false, "nearest_neighbours_Å": {"Fe–O": 1.91, "Fe–F": 2.0}, "neighbours": {"Fe1": "2 O at 1.92 Å and 4 F (2 at 2.00 and 2 at 2.09 Å) [FeO₂F₄ octahedron, angles 79 to 101°]", "Fe2": "1 O at 1.91 Å and 5 F at 2.11 Å [FeOF₅ octahedron, angles 84 to 96°]", "O": "3 Fe (1 at 1.91 and 2 at 1.92 Å)", "F1": "3 Fe (2 at 2.09 and 1 at 2.11 Å)", "F2": "3 Fe (1 at 2.00 and 2 at 2.11 Å)"}, "shortest_distances_of_other_pairs_Å": {"Fe–Fe": 3.07}, "lowest_mixture_of_other_formulas": [{"formula": "FeF2", "space_group": "P4_2/mnm", "share_of_atoms": 0.5, "formation_energy_eV_per_atom": -2.537, "structure_is_from": "the Materials Project"}, {"formula": "Fe2O3", "space_group": "R-3c", "share_of_atoms": 0.278, "formation_energy_eV_per_atom": -1.703, "structure_is_from": "the Materials Project"}, {"formula": "FeF3", "space_group": "R-3c", "share_of_atoms": 0.222, "formation_energy_eV_per_atom": -2.638, "structure_is_from": "the Materials Project"}], "energy_above_that_mixture_meV_per_atom": 46}, "notes_on_the_results": {"notes": ["Through its 2 O and 4 F, Fe1 shares edges with 2 Fe, and corners with 8 Fe (Fe–O/F–Fe 127 to 133°). Through its 1 O and 5 F, Fe2 shares edges with 2 Fe, and corners with 8 Fe (Fe–O/F–Fe 127 to 133°).", "Another structure of this formula, one from the Materials Project in space group Amm2, lies 17 meV per atom below the crystal. That structure has a formation energy of −2.299 eV per atom and 11.6 Å³ per atom, and is listed with 6 atoms in its primitive cell. On its own mesh of k-points, that structure's gap is 0.8 eV in r²SCAN+U (a full calculation may find another magnetic order, and a gap that differs by about 1 eV).", "Occupations of the d shells' natural orbitals, out of 1 for each spin, with U = 2.5 eV on Fe: Fe1, majority 1.00 × 2, 0.99 × 3 and minority 0.27, 0.16, 0.15, 0.10, 0.05; Fe2, majority 1.00 × 2, 0.99 × 2, 0.97 and minority 1.00, 0.12, 0.06, 0.05, 0.04.", "The electrons with a U may settle in several states, and this is the lowest that a search found in this cell.", "The band gap runs from the top of the valence bands at the zone-boundary point k = (1, 0, 0) in the majority spin to the bottom of the conduction bands at the zone-boundary point k = (1, 0, 0) in the other. The least direct gap within one spin lies at the zone-boundary point k = (0.5, 0.5, 0). Here k is in the reciprocal axes of the conventional cell."]}, "run_times": {"relaxation_and_ground_state": ["The learned potential PET-OMat, first guess at the structure, which DFT may not use (12 atoms): 11 s on 4 vCPUs (AMD EPYC).", "r²SCAN+U single point, 17 runs: from 4 s (12 atoms, 96 k-points, light settings) to 29 s (12 atoms, 256 k-points, spin-polarised) on 4 vCPUs (AMD EPYC), summing to 3.8 min.", "r²SCAN+U single point, 6 runs (24 atoms, 48 k-points, spin-polarised, light settings): 9 to 13 s each on 16 vCPUs (AMD EPYC), summing to 69 s.", "r²SCAN+U search for the lowest filling of the orbitals, 2 runs (12 atoms, 3×3×3 k-mesh, spin-polarised, light settings): 8 to 33 s each on 4 vCPUs (AMD EPYC).", "r²SCAN+U relaxation, 3 runs (spin-polarised, 6 steps): from 13 s (12 atoms, 144 k-points) to 43 s (24 atoms, 72 k-points) on 16 vCPUs (AMD EPYC), summing to 72 s.", "r²SCAN+U single point with band energies, 2 runs (12 atoms, 256 k-points, spin-polarised): 10 s (bands at 16 k-points) and 16 s (bands at 144 k-points) on 16 vCPUs (AMD EPYC).", "Together these used 63 vCPU-minutes."]}}